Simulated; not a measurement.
{"formula": "Rh3Zn7", "space_group": "C2/m", "property": "Bader charges", "method": {"name": "r²SCAN, with Bader's analysis of the density", "program": "our DFT code", "known_error": "In our tests on over 100 crystals, our DFT code's and VASP's mean charges of an element differed by 0.01 e in the median, and by about 0.3 e at most, in perchlorates, where our DFT code's match a calculation with all the electrons."}, "notes": ["A Bader charge is not an oxidation state: in a salt it's usually smaller, and in an alloy it also counts how the atoms share the space.", "Our own script averages the atoms' charges, and gives any maximum of the density on a bond between two like atoms of a non-metal or metalloid to those atoms.", "Electrons between the atoms, as in an electride, count as an atom's unless the density has a maximum there."], "structure": {"cell": {"a": 13.651, "b": 3.844, "c": 5.253, "beta": 101.72}, "sites": [["Rh", "2a", 0, 0, 0], ["Rh", "4i", 0.1883, 0, 0.6118], ["Zn", "2c", 0, 0, 0.5], ["Zn", "4i", 0.2042, 0, 0.1212], ["Zn", "4i", 0.3912, 0, 0.6926], ["Zn", "4i", 0.4019, 0, 0.189]], "relaxed_in": "r²SCAN", "starting_structure": "a calculated one from the Alexandria database"}, "values": {"mean_charges_e": {"Rh": -0.64, "Zn": 0.27}, "mean_basin_volumes_Å3": {"Rh": 17.2, "Zn": 11.9}}, "ground_state": {"method": "r²SCAN", "program": "our DFT code", "energy_above_hull_meV_per_atom": 14, "magnetic_order": "none"}, "run_times": {"this_property": ["Our DFT code, r²SCAN single point with Bader charges (10 atoms, 756 k-points): 20 s on 16 vCPUs (AMD EPYC)."]}}